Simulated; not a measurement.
{"property": "adsorption energy", "adsorbate": "B2H6", "adsorbate_name": "diborane", "adsorbate_formula": "H6B2", "surface": "bare β-Ga₂O₃(010)", "series": ["Adsorption of B2H6 on bare oxides, changing the oxide", "Adsorption of B2H6 on β-Ga₂O₃(010), changing how the surface is ended"], "definition": "The energy of the slab with one adsorbate, less those of the relaxed clean slab and the free adsorbate, so that a negative one means binding. It has no zero-point, thermal or spin–orbit term.", "method": "Plane-wave PAW DFT, with a dipole correction and Gaussian smearing of 0.01 eV, extrapolated to none. r²SCAN+rVV10 relaxed the slabs at a cutoff of 570 eV with the Γ point. rev-vdW-DF2, RPBE-D3, HSE06-D3 and ωB97M-V are self-consistent single points on those structures, at 510 eV (570 for ωB97M-V). D3 is the dftd3 library's, with zero damping for RPBE and Becke–Johnson damping for HSE06. The free adsorbate is in a box, at Γ. The DFT code's cutoffs are the middle of a smooth edge, and its single points have its search for lower electronic states. The slab's runs have no spin, and that with the adsorbate was tested for a magnetic state.", "slab": "The slab was cut from the bulk crystal, with 6 planes, of which the lowest 2 are held. Its back is bare and relaxed. Its cell has 48 Ga and 72 O, and one adsorbate on one side, which is 0.73 per nm².", "search": "The learned potential PET-MAD with D3 proposed poses from 80 starts and 48 further moves, and a second search proposed other sites for a product. DFT took a few steps in 13 trials, and went on to relax 5. The search was for the whole molecule, and didn't look for its reactions, whose products may lie much lower. Starts were put in contact, so a barrier may lie between the gas and a structure here.", "known_errors": "Against 25 measured energies of small molecules on bare MgO, TiO₂ and ZnO, r²SCAN+rVV10 passed our check. It missed them by 0.12 eV on average (20% of their mean), always binding too strongly, and changes between like cases by 0.08 eV (23%). The other methods' errors in the energies were 9% in rev-vdW-DF2, 17% in RPBE-D3, 24% in HSE06-D3 and 19% in ωB97M-V. None of those adsorbates had B, so this case counts as unchecked. In 76 adsorptions of molecules on silicon and, less often, its oxide and nitride, mostly weak ones, the mean differences from our values corrected to CCSD(T) were 8% (0.05 eV) for r²SCAN+rVV10, 10% for rev-vdW-DF2, 12% for ωB97M-V, 15% for RPBE-D3 and 17% for HSE06-D3. In 70 random cases, two searches that were at least as thorough as this one differed by over 0.05 eV in five (by up to 1.2 eV, or about 50%), and in a sixth only one of them found a minimum with the molecule whole. So a lower structure is missed in a few per cent or more. In 25 cases, 1.3 to 2 times the area moved the energy by 0.02 eV on average (1%), and 0.19 at most. In 27 cases on nine crystalline faces, a slab half as thick again moved it by 0.01 eV on average (1%) and 0.08 at most, but on rutile TiO₂(110) the thickness moved it by up to 0.3 eV (12%).", "notes": ["The energies here count from a higher, metastable form."], "adsorption_energy_eV": {"r²SCAN+rVV10": -0.76, "rev-vdW-DF2": -0.59, "RPBE-D3": -0.49, "HSE06-D3": -0.73, "ωB97M-V": -0.67}, "agreement": "The 5 functionals agree on the sign. They span 0.27 eV, or 36% of r²SCAN+rVV10's value.", "lower_product_from_another_start": {"about": "So in r²SCAN+rVV10 the whole adsorbate is at best metastable. The barrier to this wasn't calculated and may be high, and other products may lie lower.", "binding": "It is split into B2H5 (bonded to the surface's O) and H (bonded to the surface's Ga). Within the adsorbate 1 B–H bond opened. Within the slab 2 Ga–O bonds opened and 2 Ga–O bonds formed.", "energy_from_the_same_zero_eV": {"r²SCAN+rVV10": -2.62, "rev-vdW-DF2": -2.55, "RPBE-D3": -2.44, "HSE06-D3": -2.68, "ωB97M-V": -2.66}}, "log10_of_the_desorption_rate_per_s": {"about": "Only an estimate, which takes the binding energy for the barrier. Its prefactor of 1e15 per second is assumed, and could be off by two or three powers of ten. Each 0.1 eV of error in the energy is about another, and r²SCAN+rVV10 mostly binds too strongly, so the true rate is probably higher, and may lie outside the range. A reaction may come first.", "150 °C": {"r²SCAN+rVV10": 6, "range_over_the_functionals": [6, 9]}, "300 °C": {"r²SCAN+rVV10": 8, "range_over_the_functionals": [8, 11]}}, "in_r²SCAN+rVV10": {"geometry": {"about": "A bond here is a distance within 0.4 Å of the sum of two covalent radii, or 0.3 Å with H, and a partial one within about 0.7 Å.", "binding": "Its H is near enough to the surface's Ga for a long or partial bond.", "bonds_to_the_surface": {"adsorbate H (which had bonds to 1 B) to surface Ga (which had bonds to 3 O)": {"ang": [1.99], "bond_index_ICOBI": [0.13]}}, "height_of_its_lowest_B_over_the_outermost_O_ang": 2.1, "its_most_changed_bonds_free_and_adsorbed_ang": {"B–H": [[1.188, 1.222], [1.188, 1.202], [1.313, 1.323], [1.313, 1.32]]}, "largest_move_in_the_slab_but_for_H_ang": {"Ga": 0.17}, "shortest_distance_to_its_periodic_images_ang": 8.85}, "parts_of_the_energy_eV": {"straining_the_slab": 0.11, "straining_the_adsorbate": 0.06, "joining_the_two_in_those_shapes": -0.93}, "rVV10's_term_within_the_whole_eV": -0.23, "bader_charges_e": {"net_on_the_adsorbate's_atoms": 0.08, "at_its_closest_bonds_before_and_after": {"adsorbate H (which had bonds to 1 B)": [-0.61, -0.61], "surface Ga (which had bonds to 3 O)": [1.85, 1.86]}}, "dipole_of_the_free_adsorbate_debye": 0.0, "shift_of_the_vacuum_level_on_adsorption_eV": -0.52, "other_relaxed_structures": [{"binding": "Its H is near enough to the surface's Ga for a long or partial bond.", "closest_bonds": ["adsorbate H (which had bonds to 1 B) to surface Ga (which had bonds to 3 O), 1.98 Å"], "energy_from_the_same_zero_eV": -0.71}], "structure": {"about": "In Å, from the slab's nearest atom, with z along the outward normal.", "cell_ang": [[11.595, 0.0, 0.0], [-2.913, 11.854, 0.0], [0.0, 0.0, 29.0]], "adsorbate": ["B 1.19 0.58 2.34", "H 0.69 -0.29 2.97", "H 1.64 1.53 3.15", "H 0.54 1.18 1.50", "B 2.78 1.17 2.59", "H 3.16 2.09 1.91", "H 2.35 0.17 1.86", "H 3.51 0.76 3.42"], "nearest_atoms_of_the_slab": ["Ga 0.00 0.00 0.00", "Ga 2.99 2.72 -0.02", "O 1.51 -0.99 0.20", "O 4.15 -0.56 0.29", "O 4.59 3.34 0.22", "O 0.15 1.26 -1.32", "O 1.44 3.62 0.22", "O -1.19 3.23 0.27", "O -1.60 -0.62 0.27", "Ga 3.04 -0.55 -1.22", "O 2.82 1.39 -1.29", "Ga -0.07 3.20 -1.22", "Ga 1.43 -2.82 -0.17"]}}, "orbital_levels_from_the_vacuum_eV": {"about": "A thin slab's edges differ from a thick crystal's, and may be those of either face. An empty level within 1.2 eV of the vacuum is left out.", "r²SCAN+rVV10": {"clean_slab_over_the_whole_zone": {"highest_filled": -6.41, "lowest_empty": -4.49}, "free_adsorbate": {"highest_filled": -8.14, "lowest_empty": -1.6}, "with_the_adsorbate_on_the_mesh": {"highest_filled": -5.9, "lowest_empty": -3.93, "shares_of_those_on_the_adsorbate": [0.0, 0.01]}}, "HSE06": {"clean_slab_over_the_whole_zone": {"highest_filled": -7.19, "lowest_empty": -4.08}, "free_adsorbate": {"highest_filled": -8.85, "lowest_empty": -1.37}, "with_the_adsorbate_on_the_mesh": {"highest_filled": -6.68, "lowest_empty": -3.53, "shares_of_those_on_the_adsorbate": [0.0, 0.01]}}}, "runs_below": "They are those on the slab with its adsorbate, and any that ran out of memory. The references' had like inputs, and are left out with their warnings. The first steps were stopped after six on purpose, which the DFT code can call a failure.", "run_times": ["search for poses with the learned potential PET-MAD-S 1.6.0 and D3 (128 atoms): 1,054 s on 16 vCPUs (AMD EPYC).", "r²SCAN+rVV10 first steps from several poses in the DFT code, 4 runs (128 atoms): 223 to 402 s each on 8 vCPUs (AMD EPYC, Intel Xeon).", "r²SCAN+rVV10 relaxation, 5 runs (128 atoms): 37 to 237 s each on 8 vCPUs (AMD EPYC, Intel Xeon).", "relaxations with a learned potential, and not DFT (128 atoms): 36 s on one shared H100.", "r²SCAN+rVV10 single point, 3 runs (128 atoms): 147 to 560 s each on 8 vCPUs (AMD EPYC, Intel Xeon).", "rev-vdW-DF2 and RPBE single points, 2 runs (128 atoms): 59 to 82 s each on 8 vCPUs (AMD EPYC, Intel Xeon).", "HSE06 single point, 2 runs (128 atoms): 935 to 1,296 s each on 8 vCPUs (Intel Xeon).", "run in the DFT code that needed more memory, 2 runs: 843 to 881 s each on 8 vCPUs (Intel Xeon).", "ωB97M-V single point, 2 runs (128 atoms): 671 to 1,474 s each on 16 vCPUs (AMD EPYC, Intel Xeon)."]}